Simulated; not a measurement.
{"formula": "Cu2AgAu6", "space_group": "C2/m", "property": "optical response and colour of a metal", "method": {"name": "r²SCAN", "program": "dft", "known_error": "In our tests on 21 metals, its reflectance near 633 nm missed the measured one by 4 percentage points in the median, but by 19 to 28 in copper, TiN and AuAl₂, and in an earlier test by 38 in VN."}, "notes": ["The spectrum is that of independent particles, without local fields or spin–orbit coupling. The free electrons' damping isn't calculated, but taken as 0.1 eV. The transitions between bands are smeared by 0.1 eV, and their lifetimes, which would smooth peaks and dips, are left out.", "A reflectance is a flat surface's at normal incidence, and the colour is that of its mirror reflection in daylight. They and ε are means over polarisations. The film is free-standing and has that mean ε, and the sunlight is AM1.5G. The sphere is far smaller than the wavelength, and a value for a range is a mean over photon energy.", "r²SCAN puts the filled d bands of Cu and Au too high, so any transitions from them begin too low, in a true metal by some tenths of an eV.", "The lowest plasmon is taken as the first energy at which ε₁ rises through zero with an ε₂ under 2, or under 5 if that zero is sharp."], "structure": {"cell": {"a": 9.016, "b": 3.976, "c": 8.61, "beta": 108.18}, "sites": [["Cu", "4i", 0.328, 0, 0.7739], ["Ag", "2a", 0, 0, 0], ["Au", "4i", 0.002, 0, 0.3252], ["Au", "4i", 0.3323, 0, 0.1088], ["Au", "4i", 0.3309, 0, 0.4415]], "relaxed_in": "r²SCAN", "starting_structure": "a calculated one from the Alexandria database"}, "values": {"unscreened_plasma_energy_of_free_electrons_eV": 7.96, "least_unscreened_plasma_energy_over_polarisations_eV": 7.43, "polarisation_of_plasmon_and_onset": "in the direction in which the crystal conducts best", "lowest_plasmon_eV": null, "interband_onset_eV": null, "reflectance_percent": {"450 nm": 47, "550 nm": 61, "633 nm": 75, "650 nm": 79}, "permittivity_at_633_nm": {"ε1": -9.2, "ε2": 5.4}, "interband_ε2": {"0.5 eV": 53, "0.75 eV": 19, "1 eV": 7.2, "1.25 eV": 3.6, "1.5 eV": 2.2, "2 eV": 5.1, "3 eV": 7.0, "5 eV": 4.6}, "plasmonic_quality_−ε1/ε2_at_633_nm": 1.7, "colour_CIELAB": {"L*": 83, "a*": 4, "b*": 14, "C*": 14}, "sunlight_absorbed_by_an_opaque_piece_percent": 21, "daylight_through_a_10_nm_film_percent": 47, "width_of_hyperbolic_range_eV": 0.0, "absorption_of_a_small_sphere_in_water_um2_per_um3": {"400 to 700 nm": 32, "700 to 1350 nm": 1.0}, "mean_interband_ε2_from_800_to_2500_nm": 13}, "ground_state": {"method": "r²SCAN", "program": "dft", "energy_above_hull_meV_per_atom": 38, "magnetic_order": "none"}, "notes_on_the_results": {"notes": ["The free electrons' plasma energy is 7.96 eV (8.3 at 42° from a, 8.2 along b and 7.4 at 24° from c). The plasmon is given for light polarised in the direction in which the crystal conducts best. That polarisation's ε₁ first rises through zero at 5.73 eV, but with an ε₂ of 4.1 that is too damped to count as a plasmon. With such a loss a zero counts only if its width is under a fifth of its energy, and this one's width is more than that energy. That polarisation has no plasmon up to 22 eV.", "Up to 8 eV, the mean ε₂ of the transitions between bands has a local peak of 7.7 at 3.4 eV. For light polarised in the direction in which the crystal conducts best, the ε₂ of the transitions between bands is already over 1 at 0.3 eV, the lowest energy that is looked at, so no onset is given.", "At 633 nm, depending on the polarisation, the reflectance runs from 73 to 76%, a contrast of 2 points by the unrounded values.", "The absorption of a small sphere of it in water has no strong, clear peak between 0.5 and 5 eV, but rises to 86 μm² per μm³ by 5 eV. The sphere's plasmon needs ε₁ near −3.5 and a small ε₂.", "From 5.55 eV to 5.84 eV, ε₁ is negative for one polarisation and positive for another. But to count as hyperbolic it has to be larger in size than ε₂ in both, and no such range is 0.05 eV wide. Within that stretch it comes nearest at 5.77 eV, where ε is −0.06 + 4.1i at 8° from c and 0.07 + 4.1i nearly perpendicular to the bc plane."]}, "run_times": {"this_property": ["r²SCAN single point with independent-particle optics (9 atoms, 480 k-points, 240-point k-mesh for the optics, 133 bands, k·p interpolation between the k-points): 72 s on 16 vCPUs (AMD EPYC)."]}}